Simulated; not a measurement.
{"formula": "Sc5Zr", "space_group": "P-62m", "property": "magnetic moments under pressure", "method": {"name": "r²SCAN, from cells of slightly less and more volume with the shape and atoms relaxed, at 0 K", "program": "dft", "known_error": "In our tests of r²SCAN on three strongly magnetic metals, the net moment's fall with pressure was within 12% of the measured one in two of them, but three times too small in YFe₂, and in 29 crystals whose d ln m/d ln V was 1 or more, another meta-GGA found no magnetic order in half, and typically differed by a factor of two in the rest."}, "notes": ["The remaining notes are on the crystal's structure and ground state.", "r²SCAN can give a metal moments that are too large, or that the real one lacks, and can choose the wrong order."], "caution": "The crystal's structure or ground state is in some doubt; see the notes after the results.", "values": {"log_moment_slope_with_log_volume": 1.98, "hydrostatic_bulk_modulus_GPa": 61.3}, "structure": {"cell": {"a": 5.707, "c": 5.208}, "sites": [["Sc", "2c", "1/3", "2/3", 0], ["Sc", "3g", 0.3262, 0, 0.5], ["Zr", "1a", 0, 0, 0]], "relaxed_in": "r²SCAN", "starting_structure": "a calculated one from the Alexandria database"}, "ground_state": {"method": "r²SCAN", "program": "dft", "energy_above_hull_meV_per_atom": 20, "magnetic_order": "ferrimagnetic", "kind_of_order_is_decided_in_this_method": false}, "notes_on_the_results": {"notes": ["With 2% less and more volume (steps of 0.02 in ln V), and the shape and atoms relaxed, in the same magnetic order, the pressure changes by +1.27 and −1.19 GPa, which is a bulk modulus of 61.3 GPa. Each 1% of volume changes a by 0.31% and c by 0.37%.", "The integral of the spin density's size, which is 0.38 μB per atom, changes by −3.85% when squeezed and by +4.07% when stretched, so d ln m/d ln V is 1.98. The net moment changes by −0.064 and +0.059 μB per formula unit.", "The remaining notes are on the crystal's structure and ground state.", "Another structure of this formula, one from Alexandria in space group Cm, lies 11 meV per atom below the crystal.", "The magnetic order is undecided, since the lowest states are too close to rank with confidence."]}, "run_times": {"this_property": ["r²SCAN relaxation in a fixed cell, 5 runs (12 atoms, 405 k-points, spin-polarised): from 54 s (1 step) to 2.1 min (3 steps) on 16 vCPUs (Intel Xeon), summing to 8.3 min."]}}